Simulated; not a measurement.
{"formula": "NH4TiOF3", "space_group": "Pma2", "property": "Bader charges", "method": {"name": "r²SCAN+rVV10, with Bader's analysis of the density", "program": "our DFT code", "known_error": "In our tests on over 100 crystals, our DFT code's and VASP's mean charges of an element differed by 0.01 e in the median, and by about 0.3 e at most, in perchlorates, where our DFT code's match a calculation with all the electrons."}, "notes": ["A Bader charge is not an oxidation state: in a salt it's usually smaller, and in an alloy it also counts how the atoms share the space.", "Our own script averages the atoms' charges, and gives any maximum of the density on a bond between two like atoms of a non-metal or metalloid to those atoms.", "The remaining notes are on the crystal's structure and ground state.", "In a wide-gap oxide of Ti, V, Nb, Ta, Mo or W, the gap in r²SCAN+rVV10 is typically 0 to 15% below the measured edge of absorption, by our tests."], "structure": {"cell": {"a": 7.245, "b": 6.237, "c": 3.904}, "sites": [["N", "2c", 0.25, 0.4238, 0], ["H", "2c", 0.25, 0.291, 0.1622], ["H", "2c", 0.25, 0.5604, 0.1455], ["H", "4d", 0.1369, 0.4195, 0.8425], ["Ti", "2a", 0, 0, 0.4992], ["O", "2c", 0.25, 0.07, 0.4602], ["F", "2a", 0, 0, 0.9923], ["F", "4d", 0.0534, 0.705, 0.52]], "relaxed_in": "r²SCAN+rVV10", "starting_structure": "a calculated one from the Open Quantum Materials Database"}, "values": {"mean_charges_e": {"N": -1.15, "H": 0.51, "Ti": 2.46, "O": -1.14, "F": -0.73}, "mean_basin_volumes_Å3": {"N": 14.4, "H": 2.5, "Ti": 6.6, "O": 14.1, "F": 14.3}}, "ground_state": {"method": "r²SCAN+rVV10", "program": "our DFT code", "energy_above_hull_meV_per_atom": 44, "magnetic_order": "none"}, "run_times": {"this_property": ["Our DFT code, r²SCAN+rVV10 single point with Bader charges (20 atoms, 224 k-points): 9 s on 16 vCPUs (AMD EPYC)."]}}